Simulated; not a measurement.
{"series": "decomposition of an adsorbed fragment, as the crystal changes (reaction: Ga(CH₃)₂* → GaCH₃* + CH₃*; face: (001)-2×1; cover of the other sites: none; other atom's group: CH₃; strain: that of growth on Si; at the two atoms of one dimer (Si–Ga(CH₃)₂ and Si–CH₃))", "what_changes": "the crystal", "about": "These values are gathered from the members' own records, and the series may have further members that aren't given here. A pair of members is compared in the methods that have both. The methods disagree on it if two put it in opposite orders, each by more than any stated margin, and it's otherwise too close to tell if one is within that margin. Signs are counted likewise. A percentage is null where the mean size is within the margin. Agreement between methods doesn't show that they're right.", "quantities": [{"quantity": "the reaction energy, in eV", "methods_and_checks": ["Plane-wave PAW DFT on slabs in the DFT code, with no zero-point terms. A learned potential proposed the structures, r²SCAN+rVV10 converged them, and any other method is a single point on those. This sort of step missed our check against measurements. Against a barrier that we estimated from the measured lifetime of SiH₃ on Si(001) and an assumed prefactor, with zero-point terms added and the lowest of our mechanisms, r²SCAN+rVV10 was 0.34 eV too low (36% of its size). On the same structures the error was 0.34 eV (37%) in HSE06-D3(BJ), 0.53 eV (56%) in rev-vdW-DF2, 0.40 eV (43%) in RPBE. RPBE has no dispersion term, so can put a state that dispersion binds, as it does a large adsorbed molecule, far too high. The methods' agreement is therefore also counted without it."], "members": [{"member": "Si", "note": "Its own record lists a doubt.", "r²SCAN+rVV10": -1.45, "HSE06-D3(BJ)": -1.36, "rev-vdW-DF2": -1.32, "RPBE": -1.19}, {"member": "Si₀.₅Ge₀.₅", "note": "Its own record lists a doubt.", "r²SCAN+rVV10": -1.12, "HSE06-D3(BJ)": -1.02, "rev-vdW-DF2": -0.91, "RPBE": -0.77}], "agreement": {"margin": 0.03, "all methods but RPBE": {"on_each_member's_sign": {"agree": 2, "disagree": 0}, "on_each_pair's_order": {"agree": 1, "disagree": 0}}, "all methods": {"on_each_member's_sign": {"agree": 2, "disagree": 0}, "on_each_pair's_order": {"agree": 1, "disagree": 0}}, "HSE06-D3(BJ) against r²SCAN+rVV10": {"on_each_member's_sign": {"agree": 2, "disagree": 0}, "on_each_pair's_order": {"agree": 1, "disagree": 0}, "mean_difference": 0.095, "mean_absolute_difference_as_percent_of_the_mean_size": 7.4, "mean_absolute_difference_in_changes_between_members_as_percent_of_their_mean_size": 3.0}, "rev-vdW-DF2 against r²SCAN+rVV10": {"on_each_member's_sign": {"agree": 2, "disagree": 0}, "on_each_pair's_order": {"agree": 1, "disagree": 0}, "mean_difference": 0.17, "mean_absolute_difference_as_percent_of_the_mean_size": 13.2, "mean_absolute_difference_in_changes_between_members_as_percent_of_their_mean_size": 24.2}, "RPBE against r²SCAN+rVV10": {"on_each_member's_sign": {"agree": 2, "disagree": 0}, "on_each_pair's_order": {"agree": 1, "disagree": 0}, "mean_difference": 0.305, "mean_absolute_difference_as_percent_of_the_mean_size": 23.7, "mean_absolute_difference_in_changes_between_members_as_percent_of_their_mean_size": 27.3}}}]}